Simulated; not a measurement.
{"series": "A molecule breaks one of a surface atom's bonds (the proton's relay: H₂O; the surface: amorphous Si₂N₂O with 1.7 NH₂, 3.4 OH and 3.4 NH per nm²; the site: 1; the bond: to *NH (a back bond); the atom's end groups: (OH); the atom's bonds to the solid: 3)", "what_changes": "the etchant", "about": "These values are gathered from the members' own records, and the series may have further members that aren't given here. A pair of members is compared in the methods that have both. The methods disagree on it if two put it in opposite orders, each by more than any stated margin, and it's otherwise too close to tell if one is within that margin. Signs are counted likewise. A percentage is null where the mean size is within the margin. Agreement between methods doesn't show that they're right.", "quantities": [{"quantity": "the barrier from the lowest earlier minimum on the surface to the saddle, in eV", "methods_and_checks": ["Plane-wave PAW DFT on slabs in VASP 6.6.1, with no zero-point terms. A learned potential proposed the structures, r²SCAN+rVV10 converged them, and any other method is a single point on those. Where 17 saddles from the same search were set against experiments, mostly for small molecules on silicon and metals, r²SCAN+rVV10's energy from the gas was off by 0.38 eV on average (70% of their mean size), and too low in 16. Against seven measured activation energies of eliminations from silanes, halodisilanes and germanes in the gas, r²SCAN+rVV10 with zero-point terms was off by 0.18 eV on average (8%), and missed our mark on the changes between like reactions (0.28 eV off, or about 100% of their mean size). On those molecules ωB97M-V (7%) and CCSD(T) (5%) met our marks. The highest step of one atom's removal didn't predict the measured activation energies of eight whole etches of Si and SiO₂, and missed our mark. Three of those, all by halogens or their atoms, had a stage for which no path to a stable product was found, and the other five were off by 0.8 eV on average (about 80%). These checks, and any counts of repeated searches, are from calculations in our DFT code, another code. The quickest 26 of 28 steps that were searched afresh in both codes had the same sort of outcome, though in one a search found only a part of the path. Their r²SCAN+rVV10 barriers and other energies differed by a mean 0.018 eV (under 2%), and by at most 0.05 eV but for two reaction energies (0.13 and 0.28 eV), whose searches probably found different products. The other 2 weren't compared. RPBE has no dispersion term, so can put a state that dispersion binds, as it does a large adsorbed molecule, far too high. The methods' agreement is therefore also counted without it."], "members": [{"member": "HF", "note": "Its own record lists a doubt.", "r²SCAN+rVV10": 1.27, "HSE06-D3(BJ)": 1.37, "rev-vdW-DF2": 1.26, "RPBE": 1.62}, {"member": "H₂O", "note": "Its own record lists a doubt.", "r²SCAN+rVV10": 1.37, "HSE06-D3(BJ)": 1.5, "rev-vdW-DF2": 1.35, "RPBE": 1.78}], "agreement": {"margin": 0.03, "all methods but RPBE": {"on_each_member's_sign": {"agree": 2, "disagree": 0}, "on_each_pair's_order": {"agree": 1, "disagree": 0}}, "all methods": {"on_each_member's_sign": {"agree": 2, "disagree": 0}, "on_each_pair's_order": {"agree": 1, "disagree": 0}}, "HSE06-D3(BJ) against r²SCAN+rVV10": {"on_each_member's_sign": {"agree": 2, "disagree": 0}, "on_each_pair's_order": {"agree": 1, "disagree": 0}, "mean_difference": 0.115, "mean_absolute_difference_as_percent_of_the_mean_size": 8.7, "mean_absolute_difference_in_changes_between_members_as_percent_of_their_mean_size": 30.0}, "rev-vdW-DF2 against r²SCAN+rVV10": {"on_each_member's_sign": {"agree": 2, "disagree": 0}, "on_each_pair's_order": {"agree": 1, "disagree": 0}, "mean_difference": -0.015, "mean_absolute_difference_as_percent_of_the_mean_size": 1.1, "mean_absolute_difference_in_changes_between_members_as_percent_of_their_mean_size": 10.0}, "RPBE against r²SCAN+rVV10": {"on_each_member's_sign": {"agree": 2, "disagree": 0}, "on_each_pair's_order": {"agree": 1, "disagree": 0}, "mean_difference": 0.38, "mean_absolute_difference_as_percent_of_the_mean_size": 28.8, "mean_absolute_difference_in_changes_between_members_as_percent_of_their_mean_size": 60.0}}}, {"quantity": "the largest rise on the whole way from the reactants to the products, any desorption included, in eV", "methods_and_checks": ["Plane-wave PAW DFT on slabs in VASP 6.6.1, with no zero-point terms. A learned potential proposed the structures, r²SCAN+rVV10 converged them, and any other method is a single point on those. Where 17 saddles from the same search were set against experiments, mostly for small molecules on silicon and metals, r²SCAN+rVV10's energy from the gas was off by 0.38 eV on average (70% of their mean size), and too low in 16. Against seven measured activation energies of eliminations from silanes, halodisilanes and germanes in the gas, r²SCAN+rVV10 with zero-point terms was off by 0.18 eV on average (8%), and missed our mark on the changes between like reactions (0.28 eV off, or about 100% of their mean size). On those molecules ωB97M-V (7%) and CCSD(T) (5%) met our marks. The highest step of one atom's removal didn't predict the measured activation energies of eight whole etches of Si and SiO₂, and missed our mark. Three of those, all by halogens or their atoms, had a stage for which no path to a stable product was found, and the other five were off by 0.8 eV on average (about 80%). These checks, and any counts of repeated searches, are from calculations in our DFT code, another code. The quickest 26 of 28 steps that were searched afresh in both codes had the same sort of outcome, though in one a search found only a part of the path. Their r²SCAN+rVV10 barriers and other energies differed by a mean 0.018 eV (under 2%), and by at most 0.05 eV but for two reaction energies (0.13 and 0.28 eV), whose searches probably found different products. The other 2 weren't compared. RPBE has no dispersion term, so can put a state that dispersion binds, as it does a large adsorbed molecule, far too high. The methods' agreement is therefore also counted without it."], "members": [{"member": "HF", "note": "Its own record lists a doubt.", "r²SCAN+rVV10": 1.27, "HSE06-D3(BJ)": 1.37, "rev-vdW-DF2": 1.26, "RPBE": 1.62}, {"member": "H₂O", "note": "Its own record lists a doubt.", "r²SCAN+rVV10": 1.37, "HSE06-D3(BJ)": 1.5, "rev-vdW-DF2": 1.35, "RPBE": 1.78}], "agreement": {"margin": 0.03, "all methods but RPBE": {"on_each_member's_sign": {"agree": 2, "disagree": 0}, "on_each_pair's_order": {"agree": 1, "disagree": 0}}, "all methods": {"on_each_member's_sign": {"agree": 2, "disagree": 0}, "on_each_pair's_order": {"agree": 1, "disagree": 0}}, "HSE06-D3(BJ) against r²SCAN+rVV10": {"on_each_member's_sign": {"agree": 2, "disagree": 0}, "on_each_pair's_order": {"agree": 1, "disagree": 0}, "mean_difference": 0.115, "mean_absolute_difference_as_percent_of_the_mean_size": 8.7, "mean_absolute_difference_in_changes_between_members_as_percent_of_their_mean_size": 30.0}, "rev-vdW-DF2 against r²SCAN+rVV10": {"on_each_member's_sign": {"agree": 2, "disagree": 0}, "on_each_pair's_order": {"agree": 1, "disagree": 0}, "mean_difference": -0.015, "mean_absolute_difference_as_percent_of_the_mean_size": 1.1, "mean_absolute_difference_in_changes_between_members_as_percent_of_their_mean_size": 10.0}, "RPBE against r²SCAN+rVV10": {"on_each_member's_sign": {"agree": 2, "disagree": 0}, "on_each_pair's_order": {"agree": 1, "disagree": 0}, "mean_difference": 0.38, "mean_absolute_difference_as_percent_of_the_mean_size": 28.8, "mean_absolute_difference_in_changes_between_members_as_percent_of_their_mean_size": 60.0}}}, {"quantity": "the saddle's energy from the gas, in eV", "methods_and_checks": ["Plane-wave PAW DFT on slabs in VASP 6.6.1, with no zero-point terms. A learned potential proposed the structures, r²SCAN+rVV10 converged them, and any other method is a single point on those. Where 17 saddles from the same search were set against experiments, mostly for small molecules on silicon and metals, r²SCAN+rVV10's energy from the gas was off by 0.38 eV on average (70% of their mean size), and too low in 16. Against seven measured activation energies of eliminations from silanes, halodisilanes and germanes in the gas, r²SCAN+rVV10 with zero-point terms was off by 0.18 eV on average (8%), and missed our mark on the changes between like reactions (0.28 eV off, or about 100% of their mean size). On those molecules ωB97M-V (7%) and CCSD(T) (5%) met our marks. The highest step of one atom's removal didn't predict the measured activation energies of eight whole etches of Si and SiO₂, and missed our mark. Three of those, all by halogens or their atoms, had a stage for which no path to a stable product was found, and the other five were off by 0.8 eV on average (about 80%). These checks, and any counts of repeated searches, are from calculations in our DFT code, another code. The quickest 26 of 28 steps that were searched afresh in both codes had the same sort of outcome, though in one a search found only a part of the path. Their r²SCAN+rVV10 barriers and other energies differed by a mean 0.018 eV (under 2%), and by at most 0.05 eV but for two reaction energies (0.13 and 0.28 eV), whose searches probably found different products. The other 2 weren't compared. RPBE has no dispersion term, so can put a state that dispersion binds, as it does a large adsorbed molecule, far too high. The methods' agreement is therefore also counted without it."], "members": [{"member": "HF", "note": "Its own record lists a doubt.", "r²SCAN+rVV10": -0.41, "HSE06-D3(BJ)": -0.17, "rev-vdW-DF2": -0.32, "RPBE": 0.78}, {"member": "H₂O", "note": "Its own record lists a doubt.", "r²SCAN+rVV10": -0.12, "HSE06-D3(BJ)": 0.1, "rev-vdW-DF2": -0.05, "RPBE": 1.13}], "agreement": {"margin": 0.03, "all methods but RPBE": {"on_each_member's_sign": {"agree": 1, "disagree": 1}, "on_each_pair's_order": {"agree": 1, "disagree": 0}}, "all methods": {"on_each_member's_sign": {"agree": 0, "disagree": 2}, "on_each_pair's_order": {"agree": 1, "disagree": 0}}, "HSE06-D3(BJ) against r²SCAN+rVV10": {"on_each_member's_sign": {"agree": 1, "disagree": 1}, "on_each_pair's_order": {"agree": 1, "disagree": 0}, "mean_difference": 0.23, "mean_absolute_difference_as_percent_of_the_mean_size": 86.8, "mean_absolute_difference_in_changes_between_members_as_percent_of_their_mean_size": 6.9}, "rev-vdW-DF2 against r²SCAN+rVV10": {"on_each_member's_sign": {"agree": 2, "disagree": 0}, "on_each_pair's_order": {"agree": 1, "disagree": 0}, "mean_difference": 0.08, "mean_absolute_difference_as_percent_of_the_mean_size": 30.2, "mean_absolute_difference_in_changes_between_members_as_percent_of_their_mean_size": 6.9}, "RPBE against r²SCAN+rVV10": {"on_each_member's_sign": {"agree": 0, "disagree": 2}, "on_each_pair's_order": {"agree": 1, "disagree": 0}, "mean_difference": 1.22, "mean_absolute_difference_as_percent_of_the_mean_size": 460.4, "mean_absolute_difference_in_changes_between_members_as_percent_of_their_mean_size": 20.7}}}, {"quantity": "the adsorption energy, in eV", "methods_and_checks": ["Plane-wave PAW DFT on slabs in VASP 6.6.1, with no zero-point terms. A learned potential proposed the structures, r²SCAN+rVV10 converged them, and any other method is a single point on those. Where 17 saddles from the same search were set against experiments, mostly for small molecules on silicon and metals, r²SCAN+rVV10's energy from the gas was off by 0.38 eV on average (70% of their mean size), and too low in 16. Against seven measured activation energies of eliminations from silanes, halodisilanes and germanes in the gas, r²SCAN+rVV10 with zero-point terms was off by 0.18 eV on average (8%), and missed our mark on the changes between like reactions (0.28 eV off, or about 100% of their mean size). On those molecules ωB97M-V (7%) and CCSD(T) (5%) met our marks. The highest step of one atom's removal didn't predict the measured activation energies of eight whole etches of Si and SiO₂, and missed our mark. Three of those, all by halogens or their atoms, had a stage for which no path to a stable product was found, and the other five were off by 0.8 eV on average (about 80%). These checks, and any counts of repeated searches, are from calculations in our DFT code, another code. The quickest 26 of 28 steps that were searched afresh in both codes had the same sort of outcome, though in one a search found only a part of the path. Their r²SCAN+rVV10 barriers and other energies differed by a mean 0.018 eV (under 2%), and by at most 0.05 eV but for two reaction energies (0.13 and 0.28 eV), whose searches probably found different products. The other 2 weren't compared. RPBE has no dispersion term, so can put a state that dispersion binds, as it does a large adsorbed molecule, far too high. The methods' agreement is therefore also counted without it."], "members": [{"member": "HF", "note": "Its own record lists a doubt.", "r²SCAN+rVV10": -1.68, "HSE06-D3(BJ)": -1.54, "rev-vdW-DF2": -1.58, "RPBE": -0.85}, {"member": "H₂O", "note": "Its own record lists a doubt.", "r²SCAN+rVV10": -1.48, "HSE06-D3(BJ)": -1.41, "rev-vdW-DF2": -1.39, "RPBE": -0.65}], "agreement": {"margin": 0.03, "all methods but RPBE": {"on_each_member's_sign": {"agree": 2, "disagree": 0}, "on_each_pair's_order": {"agree": 1, "disagree": 0}}, "all methods": {"on_each_member's_sign": {"agree": 2, "disagree": 0}, "on_each_pair's_order": {"agree": 1, "disagree": 0}}, "HSE06-D3(BJ) against r²SCAN+rVV10": {"on_each_member's_sign": {"agree": 2, "disagree": 0}, "on_each_pair's_order": {"agree": 1, "disagree": 0}, "mean_difference": 0.105, "mean_absolute_difference_as_percent_of_the_mean_size": 6.6, "mean_absolute_difference_in_changes_between_members_as_percent_of_their_mean_size": 35.0}, "rev-vdW-DF2 against r²SCAN+rVV10": {"on_each_member's_sign": {"agree": 2, "disagree": 0}, "on_each_pair's_order": {"agree": 1, "disagree": 0}, "mean_difference": 0.095, "mean_absolute_difference_as_percent_of_the_mean_size": 6.0, "mean_absolute_difference_in_changes_between_members_as_percent_of_their_mean_size": 5.0}, "RPBE against r²SCAN+rVV10": {"on_each_member's_sign": {"agree": 2, "disagree": 0}, "on_each_pair's_order": {"agree": 1, "disagree": 0}, "mean_difference": 0.83, "mean_absolute_difference_as_percent_of_the_mean_size": 52.5, "mean_absolute_difference_in_changes_between_members_as_percent_of_their_mean_size": 0.0}}}, {"quantity": "the reaction energy, in eV", "methods_and_checks": ["Plane-wave PAW DFT on slabs in VASP 6.6.1, with no zero-point terms. A learned potential proposed the structures, r²SCAN+rVV10 converged them, and any other method is a single point on those. Where 17 saddles from the same search were set against experiments, mostly for small molecules on silicon and metals, r²SCAN+rVV10's energy from the gas was off by 0.38 eV on average (70% of their mean size), and too low in 16. Against seven measured activation energies of eliminations from silanes, halodisilanes and germanes in the gas, r²SCAN+rVV10 with zero-point terms was off by 0.18 eV on average (8%), and missed our mark on the changes between like reactions (0.28 eV off, or about 100% of their mean size). On those molecules ωB97M-V (7%) and CCSD(T) (5%) met our marks. The highest step of one atom's removal didn't predict the measured activation energies of eight whole etches of Si and SiO₂, and missed our mark. Three of those, all by halogens or their atoms, had a stage for which no path to a stable product was found, and the other five were off by 0.8 eV on average (about 80%). These checks, and any counts of repeated searches, are from calculations in our DFT code, another code. The quickest 26 of 28 steps that were searched afresh in both codes had the same sort of outcome, though in one a search found only a part of the path. Their r²SCAN+rVV10 barriers and other energies differed by a mean 0.018 eV (under 2%), and by at most 0.05 eV but for two reaction energies (0.13 and 0.28 eV), whose searches probably found different products. The other 2 weren't compared. RPBE has no dispersion term, so can put a state that dispersion binds, as it does a large adsorbed molecule, far too high. The methods' agreement is therefore also counted without it."], "members": [{"member": "HF", "note": "Its own record lists a doubt. It's to the lowest product found. The path's own is -1.21 eV in r²SCAN+rVV10.", "r²SCAN+rVV10": -1.3, "HSE06-D3(BJ)": -1.1, "rev-vdW-DF2": -1.09, "RPBE": -0.6}, {"member": "H₂O", "note": "Its own record lists a doubt. It's to the lowest product found. The path's own is -0.96 eV in r²SCAN+rVV10.", "r²SCAN+rVV10": -1.04, "HSE06-D3(BJ)": -0.89, "rev-vdW-DF2": -0.85, "RPBE": -0.27}], "agreement": {"margin": 0.03, "all methods but RPBE": {"on_each_member's_sign": {"agree": 2, "disagree": 0}, "on_each_pair's_order": {"agree": 1, "disagree": 0}}, "all methods": {"on_each_member's_sign": {"agree": 2, "disagree": 0}, "on_each_pair's_order": {"agree": 1, "disagree": 0}}, "HSE06-D3(BJ) against r²SCAN+rVV10": {"on_each_member's_sign": {"agree": 2, "disagree": 0}, "on_each_pair's_order": {"agree": 1, "disagree": 0}, "mean_difference": 0.175, "mean_absolute_difference_as_percent_of_the_mean_size": 15.0, "mean_absolute_difference_in_changes_between_members_as_percent_of_their_mean_size": 19.2}, "rev-vdW-DF2 against r²SCAN+rVV10": {"on_each_member's_sign": {"agree": 2, "disagree": 0}, "on_each_pair's_order": {"agree": 1, "disagree": 0}, "mean_difference": 0.2, "mean_absolute_difference_as_percent_of_the_mean_size": 17.1, "mean_absolute_difference_in_changes_between_members_as_percent_of_their_mean_size": 7.7}, "RPBE against r²SCAN+rVV10": {"on_each_member's_sign": {"agree": 2, "disagree": 0}, "on_each_pair's_order": {"agree": 1, "disagree": 0}, "mean_difference": 0.735, "mean_absolute_difference_as_percent_of_the_mean_size": 62.8, "mean_absolute_difference_in_changes_between_members_as_percent_of_their_mean_size": 26.9}}}]}